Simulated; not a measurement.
{"formula": "La2Pt3SnGe4", "space_group": "P-4m2", "property": "optical response and colour of a metal", "method": {"name": "r²SCAN", "program": "dft", "known_error": "In our tests on 21 metals, its reflectance near 633 nm missed the measured one by 4 percentage points in the median, but by 19 to 28 in copper, TiN and AuAl₂, and in an earlier test by 38 in VN."}, "notes": ["The spectrum is that of independent particles, without local fields or spin–orbit coupling. The free electrons' damping isn't calculated, but taken as 0.1 eV. The transitions between bands are smeared by 0.1 eV, and their lifetimes, which would smooth peaks and dips, are left out.", "A reflectance is a flat surface's at normal incidence, and the colour is that of its mirror reflection in daylight. They and ε are means over polarisations. The film is free-standing and has that mean ε, and the sunlight is AM1.5G. The sphere is far smaller than the wavelength, and a value for a range is a mean over photon energy.", "r²SCAN misplaces the f levels of La, so the transitions from or to them are unreliable.", "The lowest plasmon is taken as the first energy at which ε₁ rises through zero with an ε₂ under 2, or under 5 if that zero is sharp. The strongest peak of energy loss can lie far higher. Over 8 eV ε₁ often grazes zero, so the plasmon can be many eV wide, and another zero could have counted. Its energy hasn't been tested against measurement."], "values": {"unscreened_plasma_energy_of_free_electrons_eV": 3.83, "least_unscreened_plasma_energy_over_polarisations_eV": 2.22, "polarisation_of_plasmon_and_onset": "across c", "lowest_plasmon_eV": 14.1, "interband_onset_eV": null, "reflectance_percent": {"450 nm": 49, "550 nm": 51, "633 nm": 53, "650 nm": 52}, "permittivity_at_633_nm": {"ε1": 2.1, "ε2": 21}, "interband_ε2": {"0.5 eV": 68, "0.75 eV": 31, "1 eV": 22, "1.25 eV": 22, "1.5 eV": 23, "2 eV": 20, "3 eV": 16, "5 eV": 8.2}, "colour_CIELAB": {"L*": 77, "a*": 1, "b*": 2, "C*": 3}, "sunlight_absorbed_by_an_opaque_piece_percent": 44, "daylight_through_a_10_nm_film_percent": 25, "width_of_hyperbolic_range_eV": 0.0, "absorption_of_a_small_sphere_in_water_um2_per_um3": {"400 to 700 nm": 14, "700 to 1350 nm": 5.8}, "mean_interband_ε2_from_800_to_2500_nm": 29}, "structure": {"cell": {"a": 4.431, "c": 10.414}, "sites": [["La", "2g", 0, 0.5, 0.2629], ["Pt", "1a", 0, 0, 0], ["Pt", "2g", 0, 0.5, 0.6156], ["Sn", "1b", 0.5, 0.5, 0], ["Ge", "1c", 0.5, 0.5, 0.5], ["Ge", "1d", 0, 0, 0.5], ["Ge", "2g", 0, 0.5, 0.8507]], "relaxed_in": "r²SCAN", "starting_structure": "a calculated one from the Alexandria database"}, "ground_state": {"method": "r²SCAN", "program": "dft", "energy_above_hull_meV_per_atom": 52, "magnetic_order": "none"}, "notes_on_the_results": {"notes": ["The free electrons' plasma energy is 3.83 eV (4.4 across c and 2.2 along c). The plasmon is given for light polarised across c, where the crystal conducts best. That polarisation's ε₁ first rises through zero at 1.71 eV, but with an ε₂ of 19 that is too damped to count as a plasmon. The lowest zero that is sharp, or has little loss, is the plasmon at 14.10 eV.", "For light polarised across c, the ε₂ of the transitions between bands is already over 1 at 0.3 eV, the lowest energy that is looked at, so no onset is given. A clear window, in which it stays under 1 just above the plasmon, is looked for only where the plasmon lies under 5 eV.", "At 633 nm, depending on the polarisation, it reflects 52% across c and 54% along c, a contrast of 2 points.", "The absorption of a small sphere of it in water has no strong, clear peak between 0.5 and 5 eV, but rises to 58 μm² per μm³ by 5 eV. The sphere's plasmon needs ε₁ near −3.5 and a small ε₂.", "From 0.76 eV to 1.70 eV, ε₁ is negative for one polarisation and positive for another, and that is the widest of several such stretches. But to count as hyperbolic it has to be larger in size than ε₂ in both, and no such range is 0.05 eV wide. Within that stretch it comes nearest at 1.10 eV, where ε is −10 + 20i across c and 12 + 25i along c."]}, "run_times": {"this_property": ["r²SCAN single point with independent-particle optics (10 atoms, 294 k-points, 147-point k-mesh for the optics, 172 bands, k·p interpolation between the k-points): 2.1 min on 4 vCPUs (AMD EPYC)."]}}